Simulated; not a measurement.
{"formula": "YPtSb", "space_group": "F-43m", "property": "the band gap in LAK, TASK, mTASK or HLE17, semilocal stand-ins for a hybrid", "method": {"name": "a meta-GGA made for gaps, starting from the crystal as relaxed in r²SCAN", "program": "VASP 6.6.1", "settings": {"functional": "mTASK"}, "run_in": "mTASK", "in_general": "Each meta-GGA is self-consistent on the ground state's structure and magnetic order, without spin–orbit coupling. In our tests against measured gaps, mean errors for s–p semiconductors and wide-gap insulators were: TASK +0.1 and −0.5 eV, mTASK +0.4 and +0.5, LAK −0.2 and −2.4, HLE17 −0.3 and −1.7, and r²SCAN −0.6 and −2.5. All were low for oxides with empty d shells, and TASK averaged −0.7 in oxides and fluorides. VASP gives the levels, and our own scripts find the band edges. Any check in GPAW calls Libxc through a wrapper of our own for LAK and HLE17, and makes some of its PAW files afresh."}, "structure": {"cell": {"a": 6.585}, "sites": [["Y", "4a", 0, 0, 0], ["Pt", "4c", 0.25, 0.25, 0.25], ["Sb", "4b", 0.5, 0.5, 0.5]], "relaxed_in": "r²SCAN", "starting_structure": "a measured one from the Crystallography Open Database"}, "values": {"band_gap_in_mTASK_in_eV": 0.54, "excess_of_the_least_direct_gap_over_the_band_gap_in_mTASK_in_eV": 0}, "notes_on_the_results": {"notes": ["Band gap in mTASK, by VASP, on the structure that r²SCAN gave: 0.54 eV, direct, at Γ.", "Band gap in r²SCAN itself, by our DFT code in the ground state: 0.46 eV, direct, at Γ."]}, "run_times": {"this_calculation": ["VASP, mTASK ground state and band-edge search (3 atoms, 7×7×7 k-mesh): 51 s on 16 vCPUs (AMD EPYC)."]}}